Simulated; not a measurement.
{"material": "amorphous Ga₀.₆Be₀.₄O₀.₇₉N₀.₃₄ on GaN", "family": "amorphous insulators on GaN and silicon carbide", "design": {"channel": "GaN", "host": "Ga", "guest": "Be", "share": 0.4, "nitrogen": 0.3}, "what": "one cell of amorphous Ga₀.₆Be₀.₄O₀.₇₉N₀.₃₄", "formula": "Be26Ga39N21O53", "method": "Quenched from the melt with the learned potential PET-MAD, which also gave the vibrations, and relaxed with its cell in r²SCAN (our DFT code). The gap with vibrations is from one snapshot, so its difference from the gap at rest is noisy. A gap is at Γ. It passes over one filled level for every 20 anions, and up to as many empty ones that are spread over fewer than ten atoms. The optical permittivity is from r²SCAN in VASP.", "check_against_measurements": {"summary": "Barriers for holes were compared with 18 photoemission values from three groups, mostly of simple oxides on GaN. A change of insulator within one group's values was 0.63 eV off, against 1.03 eV for predicting no change, but among the metal oxides alone it was hardly better than predicting no change. Barriers for electrons failed the same check (1.6 eV off, no better than no change), and oxynitrides, the interface's own dipole and the other properties are unchecked.", "properties": {"barrier for holes": {"bar": "missed, with an error in a change of 0.63 eV, where 0.5 was allowed and predicting no change gives 1.03", "least_change_taken_as_resolved": "0.65 eV"}}, "failed": {"barrier for electrons": "an error in a change of 1.63 eV, against a bar of 0.50 and 1.60 for predicting no change"}}, "known_limit": "Against 12 measured cases on GaN and SiC, ten of this method's conduction edges were within about 0.8 eV, as often high as low. MgO's was about 3 eV too low, and that of an oxide of Al and Ti 1.5 eV too high. So a change in the barrier for electrons between insulators was no better than predicting none.", "caveats": ["By our own rule, a cell is partly crystallised if its cations' strongest Bragg peak is over half a perfect crystal's. Glassy ones have 0.15 to 0.4 of it, and some lie between.", "The hybrid's gaps of these glasses can miss those of real films by about 2 eV either way. Silica's is 9.9 eV against a measured 8.9 (Afanas'ev and Stesmans, 2000), and MgO's barriers on GaN are 2.3 eV for holes and 0.1 for electrons, against a measured 1.2 and 2.8 (Supardan and colleagues, 2019)."], "quench_ps": 15.3, "partly_crystallised": false, "density_g_cm3": 4.186, "optical_permittivity_zz": 3.538, "gap_ev": {"r2scan": 2.89, "hse06": 3.903, "dielectric_dependent_pbe0": 4.931, "dielectric_dependent_pbe0_with_vibrations": 4.64}, "cations": {"Be": {"anions_around": 3.462, "median_bond_angstrom": 1.618}, "Ga": {"anions_around": 4.051, "median_bond_angstrom": 1.9}}, "largest_force_left_ev_angstrom": 0.021, "structure_from_learned_potential": {"lattice_angstrom": [[11.761, 0.0, 0.0], [0.0, 11.761, 0.0], [0.0, 0.0, 11.761]], "sites_fractional": [["O", 0.5913, 0.0016, 0.6802], ["O", 0.1453, 0.9072, 0.0109], ["O", 0.1948, 0.1152, 0.1181], ["Ga", 0.2688, 0.2346, 0.0193], ["O", 0.5367, 0.2768, 0.6299], ["O", 0.2499, 0.4857, 0.8358], ["N", 0.4763, 0.395, 0.2335], ["O", 0.121, 0.9308, 0.4716], ["O", 0.9011, 0.477, 0.1794], ["O", 0.4074, 0.9217, 0.5688], ["Ga", 0.7414, 0.3408, 0.5001], ["N", 0.6174, 0.4794, 0.4866], ["Ga", 0.2027, 0.1306, 0.2757], ["Be", 0.0137, 0.8666, 0.52], ["Be", 0.3701, 0.5229, 0.7875], ["Ga", 0.6231, 0.8789, 0.3114], ["O", 0.7651, 0.5698, 0.6737], ["Be", 0.223, 0.9992, 0.0628], ["Ga", 0.5638, 0.3896, 0.3648], ["Ga", 0.9784, 0.1561, 0.175], ["Ga", 0.9145, 0.0786, 0.9129], ["Ga", 0.1926, 0.048, 0.7898], ["Ga", 0.3577, 0.4932, 0.1584], ["N", 0.251, 0.3983, 0.0709], ["Ga", 0.1781, 0.2301, 0.6067], ["Ga", 0.1677, 0.8847, 0.3297], ["Be", 0.4311, 0.2288, 0.5738], ["N", 0.905, 0.5829, 0.4541], ["Ga", 0.7502, 0.7204, 0.6968], ["N", 0.0819, 0.4107, 0.3636], ["Ga", 0.9586, 0.3896, 0.0609], ["Be", 0.5388, 0.9636, 0.5711], ["O", 0.0478, 0.2951, 0.1481], ["N", 0.279, 0.0045, 0.3356], ["O", 0.7126, 0.334, 0.1952], ["N", 0.0295, 0.1949, 0.5415], ["Be", 0.7798, 0.0498, 0.1507], ["O", 0.1399, 0.6262, 0.4509], ["N", 0.8819, 0.7869, 0.762], ["O", 0.8286, 0.4431, 0.8532], ["N", 0.0487, 0.4227, 0.9326], ["N", 0.4986, 0.1023, 0.2345], ["Ga", 0.0028, 0.9066, 0.0791], ["O", 0.4688, 0.7855, 0.973], ["N", 0.7964, 0.9893, 0.8436], ["O", 0.1258, 0.7386, 0.8504], ["N", 0.622, 0.4195, 0.7683], ["O", 0.6194, 0.4177, 0.9886], ["O", 0.9588, 0.9703, 0.5873], ["O", 0.0455, 0.8702, 0.2275], ["Ga", 0.3478, 0.8437, 0.6932], ["Ga", 0.541, 0.4459, 0.6328], ["Be", 0.1762, 0.844, 0.8957], ["Ga", 0.5878, 0.4644, 0.1334], ["O", 0.9347, 0.2091, 0.8195], ["O", 0.7334, 0.9328, 0.2076], ["Ga", 0.0017, 0.2749, 0.4055], ["Be", 0.7607, 0.2328, 0.1208], ["Be", 0.1448, 0.4929, 0.4588], ["O", 0.6944, 0.1275, 0.0699], ["Be", 0.3147, 0.4278, 0.5945], ["Be", 0.7598, 0.2561, 0.3044], ["Ga", 0.1712, 0.3848, 0.2263], ["O", 0.4675, 0.7391, 0.709], ["Ga", 0.5224, 0.7029, 0.8494], ["Ga", 0.9423, 0.2573, 0.6632], ["O", 0.8229, 0.1601, 0.2293], ["N", 0.646, 0.2522, 0.3995], ["O", 0.0531, 0.7472, 0.5935], ["Be", 0.953, 0.4766, 0.843], ["Be", 0.3937, 0.7521, 0.3593], ["O", 0.0559, 0.6508, 0.2598], ["O", 0.598, 0.9722, 0.4392], ["O", 0.4251, 0.2187, 0.0518], ["Be", 0.6039, 0.2859, 0.7414], ["Be", 0.7814, 0.8155, 0.1464], ["O", 0.096, 0.3216, 0.7162], ["Be", 0.7806, 0.4442, 0.2117], ["Be", 0.7211, 0.6666, 0.2238], ["N", 0.2025, 0.072, 0.6258], ["N", 0.8288, 0.3645, 0.6306], ["O", 0.8698, 0.8213, 0.039], ["O", 0.4763, 0.5884, 0.1181], ["O", 0.1905, 0.4617, 0.5749], ["O", 0.4287, 0.1346, 0.4843], ["Ga", 0.8948, 0.5148, 0.5998], ["Ga", 0.1393, 0.478, 0.7229], ["O", 0.279, 0.7222, 0.6176], ["Ga", 0.019, 0.7055, 0.7499], ["O", 0.4675, 0.5571, 0.8736], ["Be", 0.564, 0.4685, 0.8798], ["Be", 0.7534, 0.4565, 0.7418], ["N", 0.4753, 0.8276, 0.2575], ["Ga", 0.5587, 0.1184, 0.3904], ["Ga", 0.4084, 0.9277, 0.9357], ["Ga", 0.4006, 0.9697, 0.2326], ["Ga", 0.649, 0.0494, 0.8121], ["Be", 0.3967, 0.6556, 0.6025], ["O", 0.3509, 0.9681, 0.0779], ["O", 0.6718, 0.7355, 0.1188], ["Be", 0.1834, 0.6437, 0.3106], ["Be", 0.0703, 0.0448, 0.5523], ["O", 0.6647, 0.2096, 0.8285], ["O", 0.251, 0.5322, 0.264], ["Be", 0.9763, 0.7591, 0.2716], ["Ga", 0.5423, 0.108, 0.0671], ["Be", 0.1733, 0.7045, 0.5541], ["O", 0.0513, 0.1459, 0.315], ["O", 0.6744, 0.7434, 0.8386], ["N", 0.2892, 0.915, 0.8273], ["Ga", 0.8005, 0.8313, 0.8991], ["O", 0.0348, 0.9995, 0.8217], ["Ga", 0.7362, 0.3292, 0.9128], ["O", 0.692, 0.5371, 0.2287], ["Ga", 0.4219, 0.2459, 0.2121], ["O", 0.2774, 0.2678, 0.2799], ["Ga", 0.307, 0.0243, 0.5048], ["N", 0.2008, 0.1784, 0.888], ["O", 0.3195, 0.2971, 0.5878], ["O", 0.9551, 0.794, 0.4178], ["O", 0.706, 0.7447, 0.5476], ["O", 0.4477, 0.6857, 0.4669], ["Ga", 0.8145, 0.718, 0.4203], ["N", 0.9264, 0.0487, 0.0705], ["Ga", 0.9138, 0.9426, 0.7299], ["O", 0.8448, 0.7293, 0.2437], ["O", 0.8512, 0.3254, 0.3799], ["N", 0.9973, 0.546, 0.7277], ["Be", 0.1877, 0.4526, 0.9542], ["O", 0.5353, 0.0216, 0.932], ["Be", 0.0116, 0.6787, 0.4754], ["Ga", 0.5983, 0.6442, 0.4717], ["O", 0.8399, 0.2868, 0.0248], ["O", 0.2626, 0.7565, 0.3258], ["Ga", 0.0763, 0.2723, 0.8689], ["Ga", 0.9749, 0.5249, 0.3136], ["N", 0.4004, 0.5176, 0.6487], ["O", 0.667, 0.7224, 0.3465], ["Ga", 0.5157, 0.7426, 0.121]]}, "structure_after_r2scan": {"lattice_angstrom": [[11.758, -0.085, 0.051], [-0.085, 11.92, -0.177], [0.051, -0.177, 11.596]], "sites_fractional": [["O", 0.5839, 0.0037, 0.6812], ["O", 0.1443, 0.9106, 0.0102], ["O", 0.1959, 0.1162, 0.1153], ["Ga", 0.2695, 0.2351, 0.0184], ["O", 0.5302, 0.2778, 0.6318], ["O", 0.2524, 0.4881, 0.8376], ["N", 0.4762, 0.395, 0.2334], ["O", 0.122, 0.9297, 0.4705], ["O", 0.9007, 0.4741, 0.1807], ["O", 0.404, 0.9194, 0.5624], ["Ga", 0.7423, 0.343, 0.5035], ["N", 0.6213, 0.4787, 0.4847], ["Ga", 0.2033, 0.1294, 0.2756], ["Be", 0.0151, 0.8658, 0.5187], ["Be", 0.3733, 0.5233, 0.7884], ["Ga", 0.6241, 0.878, 0.3128], ["O", 0.7672, 0.5685, 0.6799], ["Be", 0.2241, 0.9996, 0.0638], ["Ga", 0.5711, 0.3852, 0.3604], ["Ga", 0.9778, 0.1562, 0.1744], ["Ga", 0.915, 0.08, 0.9122], ["Ga", 0.1924, 0.0488, 0.7891], ["Ga", 0.3568, 0.4911, 0.1649], ["N", 0.2524, 0.3962, 0.0725], ["Ga", 0.177, 0.2299, 0.6074], ["Ga", 0.1683, 0.8823, 0.3255], ["Be", 0.4262, 0.2292, 0.5731], ["N", 0.9041, 0.5838, 0.4553], ["Ga", 0.7517, 0.7175, 0.6982], ["N", 0.0808, 0.4092, 0.3657], ["Ga", 0.9586, 0.3863, 0.0606], ["Be", 0.5346, 0.9658, 0.5685], ["O", 0.0472, 0.2928, 0.1447], ["N", 0.2769, 0.0044, 0.3321], ["O", 0.7123, 0.3334, 0.203], ["N", 0.0283, 0.1921, 0.5414], ["Be", 0.7793, 0.0493, 0.1506], ["O", 0.1373, 0.6251, 0.4513], ["N", 0.8824, 0.7882, 0.7624], ["O", 0.8311, 0.4432, 0.8584], ["N", 0.0511, 0.4238, 0.9342], ["N", 0.4973, 0.1049, 0.2356], ["Ga", 0.001, 0.9079, 0.0782], ["O", 0.4652, 0.7861, 0.974], ["N", 0.7953, 0.9909, 0.8412], ["O", 0.1276, 0.7404, 0.8514], ["N", 0.6255, 0.4172, 0.7682], ["O", 0.6195, 0.4195, 0.9891], ["O", 0.9574, 0.9693, 0.5843], ["O", 0.0452, 0.8646, 0.2242], ["Ga", 0.3496, 0.8424, 0.6897], ["Ga", 0.5436, 0.4448, 0.6325], ["Be", 0.178, 0.8471, 0.8942], ["Ga", 0.5823, 0.4709, 0.1327], ["O", 0.9369, 0.2084, 0.8194], ["O", 0.734, 0.9328, 0.2073], ["Ga", 0.0023, 0.2738, 0.4078], ["Be", 0.7598, 0.2322, 0.1234], ["Be", 0.1486, 0.4943, 0.457], ["O", 0.694, 0.126, 0.0714], ["Be", 0.316, 0.4283, 0.5918], ["Be", 0.762, 0.2557, 0.308], ["Ga", 0.1709, 0.3803, 0.2275], ["O", 0.468, 0.7394, 0.7071], ["Ga", 0.5216, 0.7042, 0.8482], ["Ga", 0.9423, 0.2595, 0.6637], ["O", 0.8225, 0.1613, 0.2299], ["N", 0.647, 0.2508, 0.4033], ["O", 0.0543, 0.7502, 0.595], ["Be", 0.9553, 0.479, 0.8468], ["Be", 0.3929, 0.7533, 0.3612], ["O", 0.0556, 0.6471, 0.2582], ["O", 0.5987, 0.9753, 0.4401], ["O", 0.4248, 0.2159, 0.0515], ["Be", 0.6012, 0.285, 0.7417], ["Be", 0.7812, 0.8159, 0.1453], ["O", 0.0959, 0.3268, 0.7144], ["Be", 0.7783, 0.445, 0.2085], ["Be", 0.7196, 0.6677, 0.2197], ["N", 0.1999, 0.0744, 0.6248], ["N", 0.8318, 0.3667, 0.6336], ["O", 0.8684, 0.8223, 0.037], ["O", 0.4726, 0.5899, 0.1228], ["O", 0.1952, 0.4682, 0.5744], ["O", 0.4266, 0.1309, 0.4863], ["Ga", 0.8962, 0.5165, 0.6015], ["Ga", 0.1413, 0.4824, 0.7239], ["O", 0.2797, 0.718, 0.6179], ["Ga", 0.0185, 0.7074, 0.7522], ["O", 0.4729, 0.5584, 0.873], ["Be", 0.568, 0.4709, 0.88], ["Be", 0.7575, 0.4547, 0.744], ["N", 0.4747, 0.8303, 0.2598], ["Ga", 0.5584, 0.1188, 0.3924], ["Ga", 0.4084, 0.9261, 0.9344], ["Ga", 0.4025, 0.9702, 0.2332], ["Ga", 0.649, 0.051, 0.8121], ["Be", 0.3973, 0.6527, 0.6016], ["O", 0.3503, 0.9677, 0.0785], ["O", 0.6698, 0.7355, 0.1164], ["Be", 0.1823, 0.6432, 0.3119], ["Be", 0.0677, 0.0447, 0.5514], ["O", 0.6629, 0.2104, 0.8276], ["O", 0.2494, 0.531, 0.2707], ["Be", 0.9769, 0.7543, 0.2675], ["Ga", 0.5417, 0.1084, 0.068], ["Be", 0.1727, 0.7034, 0.5554], ["O", 0.052, 0.1467, 0.3135], ["O", 0.6726, 0.7471, 0.8392], ["N", 0.2889, 0.9173, 0.8247], ["Ga", 0.7968, 0.8372, 0.8986], ["O", 0.0344, 0.0003, 0.8208], ["Ga", 0.736, 0.33, 0.9133], ["O", 0.6934, 0.5393, 0.223], ["Ga", 0.4212, 0.246, 0.2133], ["O", 0.2766, 0.267, 0.2817], ["Ga", 0.3033, 0.0219, 0.5034], ["N", 0.2032, 0.1846, 0.8817], ["O", 0.3163, 0.299, 0.5817], ["O", 0.9563, 0.79, 0.4176], ["O", 0.7071, 0.7384, 0.5488], ["O", 0.4477, 0.6817, 0.4641], ["Ga", 0.8144, 0.7151, 0.418], ["N", 0.9248, 0.0468, 0.0702], ["Ga", 0.9138, 0.9407, 0.7279], ["O", 0.8438, 0.7293, 0.2404], ["O", 0.8537, 0.3233, 0.3841], ["N", 0.9996, 0.5484, 0.7306], ["Be", 0.1907, 0.4519, 0.9565], ["O", 0.536, 0.0191, 0.9323], ["Be", 0.0109, 0.6791, 0.4763], ["Ga", 0.5976, 0.6406, 0.4693], ["O", 0.8372, 0.2857, 0.0255], ["O", 0.2617, 0.7559, 0.3275], ["Ga", 0.0784, 0.275, 0.8671], ["Ga", 0.9765, 0.5217, 0.3155], ["N", 0.4043, 0.5171, 0.6478], ["O", 0.6651, 0.7224, 0.3452], ["Ga", 0.5131, 0.7429, 0.1214]]}, "run_times": ["r²SCAN and HSE06 on the channel's crystal in our DFT code (4 atoms): 11 s on 16 vCPUs (Intel Xeon).", "melt, quench and vibrations of the glass with PET-MAD, 6 runs (139 atoms): 2,991 to 3,067 s each on 4 vCPUs (AMD EPYC).", "r²SCAN relaxation of the glass in our DFT code, 6 runs (139 atoms): 211 to 377 s each on 16 vCPUs (AMD EPYC, Intel Xeon).", "levels of the glass in our DFT code, once with HSE06 and twice with dielectric-dependent PBE0, 6 runs (139 atoms): 405 to 695 s each on 16 vCPUs (AMD EPYC, Intel Xeon).", "melt and quench of the insulator on the channel with PET-MAD, 10 runs (325 atoms): 793 to 2,318 s each on 16 vCPUs (AMD EPYC, Intel Xeon).", "r²SCAN relaxation of the stack in our DFT code, 10 runs (415 atoms): 409 to 897 s each on 16 vCPUs (AMD EPYC, Intel Xeon)."]}